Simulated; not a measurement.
{"formula": "BaGdAuTe3", "space_group": "Cmcm", "property": "Mössbauer parameters", "of": {"nucleus": "197Au"}, "method": {"name": "r²SCAN+rVV10", "program": "dft", "known_error": "Those of linear gold(I) were 11 to 38% too small, and those of square-planar gold(III) up to 1.9 mm/s off, most of all where the measured one is near zero. These runs use the DFT code's usual PAW data, as the ground state did."}, "notes": ["The hyperfine field rests on the calculated magnetic order, leaves out its orbital and dipolar parts, which can be as large, and isn't given as a value. It has hardly been tested at this nucleus, and may be several times off.", "Spin–orbit coupling is left out, which can move the gradients at and beside Gd, Au and Te. In our tests it moved some heavy elements' by next to nothing, and Bi's in Bi₂Se₃ by over half.", "The gradients are those of the magnetic state, whose order, uneven filling of the orbitals or slight distortion can give a site a gradient or an asymmetry that the structure's symmetry forbids.", "Where the asymmetry is near 1, the signs and Vzz's axis say little.", "The remaining notes are on the crystal's structure and ground state.", "Without spin–orbit coupling, a narrow gap in r²SCAN+rVV10 of a compound of Sb, Te, Hg or Tl can be too wide as well as too narrow.", "With spin–orbit coupling a gap in r²SCAN+rVV10 is usually too narrow, so it needn't be nearer the real one than the gap without.", "r²SCAN+rVV10 can choose the wrong magnetic order, or give one to a crystal that really has none."], "caution": "The crystal's structure or ground state is in some doubt; see the notes after the results.", "structure": {"cell": {"a": 4.47, "b": 14.958, "c": 11.448}, "sites": [["Ba", "4c", 0, 0.2431, 0.25], ["Gd", "4a", 0, 0, 0], ["Au", "4c", 0, 0.5352, 0.25], ["Te", "4c", 0, 0.9209, 0.25], ["Te", "8f", 0, 0.359, 0.5527]], "relaxed_in": "r²SCAN+rVV10", "starting_structure": "a calculated one from the Open Quantum Materials Database"}, "values": {"sites": {"Au": {"isomer_shift_mm_per_s": null, "quadrupole_splitting_mm_per_s": -0.59, "Vzz_1e21_V_per_m2": -4.84, "asymmetry": 0.95, "Vzz_axis": "along c", "contact_hyperfine_field_T": null}}}, "ground_state": {"method": "r²SCAN+rVV10", "program": "dft", "energy_above_hull_meV_per_atom": 0, "magnetic_order": "antiferromagnetic", "kind_of_order_is_decided_in_this_method": false}, "notes_on_the_results": {"notes": ["The parameters are for atoms at rest. Velocities are for the γ ray of 77.3 keV. The splitting has the sign of eQVzz, for the ground level's tabulated quadrupole moment Q of +547 mb (Stone, IAEA, INDC(NDS)-0833, 2021).", "At Au the isomer shift comes out as −0.65 mm/s.", "At Au the calculation gives a contact hyperfine field of zero.", "By Löwdin's projections in the DFT code, Au's d orbitals hold 9.76 electrons, and dxy + dx²−y² − (dxz + dyz)/2 − dz² is +0.01, with z along the axis of Vzz. These counts move charge from anions to cations, so they compare only between sites with like neighbours, and to about 0.03 electron. A positive imbalance makes Vzz more positive, but uneven p orbitals, which aren't counted, often outweigh it.", "The isomer shift is against a source in Pt, from the density at the nucleus by a straight line that is fitted to the measured shifts of 12 sites. It misses those by nearly a fifth of their range, so the shift isn't given as a value.", "The remaining notes are on the crystal's structure and ground state.", "The magnetic order is undecided, since the lowest states are too close to rank with confidence.", "The gap depends on the order: in r²SCAN+rVV10 and on the same k-points, another state, with a net moment of 7.0 μB per formula unit, has a gap that is 0.20 eV narrower."]}, "run_times": {"this_property": ["r²SCAN+rVV10 single point with electric field gradients (12 atoms, 120 k-points, spin-polarised): 5.4 min on 4 vCPUs (Intel Xeon).", "r²SCAN+rVV10 single point (12 atoms, 120 k-points, spin-polarised): 3.2 min on 16 vCPUs (Intel Xeon).", "Together these used 72 vCPU-minutes."]}}